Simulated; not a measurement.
{"formula": "LiSr2TcN4", "space_group": "P2_1/m", "property": "spin–orbit splittings at the band edges", "method": {"name": "r²SCAN with spin–orbit coupling", "program": "dft", "known_error": "In our tests on 11 semiconductors with no atom heavier than tellurium, r²SCAN's split-off energies were typically 5% under the measured ones (in Carrier and Wei, arXiv:cond-mat/0403409), while its gaps are usually too narrow, and its spin splittings have had only one test against measurement (Sakano et al., arXiv:1205.3005)."}, "notes": ["The bands, and so the gap, were made self-consistent with spin–orbit coupling, with no atom moved.", "The crystal has an inversion, which with time reversal keeps every level twofold, so no band's spins are split.", "Coordinates of k are in the reciprocal axes of the conventional cell.", "The remaining notes are on the crystal's structure and ground state.", "The gap in r²SCAN is typically 20 to 30% too narrow, by our tests."], "structure": {"cell": {"a": 6.14, "b": 5.811, "c": 6.879, "beta": 106.35}, "sites": [["Li", "2e", 0.193, 0.25, 0.3102], ["Sr", "2e", 0.721, 0.25, 0.4327], ["Sr", "2e", 0.76, 0.25, 0.9433], ["Tc", "2e", 0.2157, 0.25, 0.7977], ["N", "2e", 0.3791, 0.25, 0.0605], ["N", "2e", 0.3989, 0.25, 0.6288], ["N", "4f", 0.0293, 0.0055, 0.7477]], "relaxed_in": "r²SCAN", "starting_structure": "a guess, made by putting other elements into another crystal's structure, and relaxing or resizing it with learned potentials"}, "values": {"r²SCAN_gap_without_the_coupling_eV": 1.7, "r²SCAN_gap_with_the_coupling_eV": 1.7, "valence_top_at": "near k = (0.46, 0, −0.25)", "conduction_bottom_at": "Γ", "valence_spin_splitting_meV": 0, "valence_spin_splitting_coefficient_α_eV_Å": 0, "conduction_spin_splitting_meV": 0, "conduction_spin_splitting_coefficient_α_eV_Å": 0}, "ground_state": {"method": "r²SCAN", "program": "dft", "energy_above_hull_meV_per_atom": 0, "magnetic_order": "none"}, "notes_on_the_results": {"notes": ["Without the coupling, neither edge is a threefold level that lies clear of the other bands, so no split-off energy is given."]}, "run_times": {"this_property": ["r²SCAN+SOC single point with band energies (16 atoms, 40 k-points, with a search for the band edges over many further k-points): 11 s on 16 vCPUs (AMD EPYC)."]}}